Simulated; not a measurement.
{"guest": "Ru", "face": "Al₃Ti(110)", "about": "Ru in place of Al, from the face inwards. That bears on whether it gathers at the face of a growing film of Al3Ti, or is buried in it. The face was cut from the crystal with a = 3.83, c = 8.61 Å, with Al outermost.", "method": "Plane-wave PAW DFT in VASP 6.6.1, with its usual datasets at 450 eV. rev-vdW-DF2 made the structures, from the proposals of the learned potential PET-MAD. RPBE, BEEF-vdW and r²SCAN+rVV10 are single points on those, with all lengths scaled to each one's own lattice. The face is an ideal one, in a small cell with no other defect, and energies are electronic unless they say otherwise. The slab is Al42Ti12, 10.8 Å thick with its lowest 18 atoms held, in a cell of 0.70 nm² by 24.3 Å. Its k-mesh is 3×3 for structures and 4×4 shifted for energies, which are extrapolated from a Gaussian smearing of 0.2 eV, and have a dipole correction. The slab's runs have no spin, and each state was tested for a magnet from one start in rev-vdW-DF2. Against rev-vdW-DF2's, lengths are +1.0% in RPBE, +0.1% in BEEF-vdW, -0.4% in r²SCAN+rVV10. The guest is counted from solid Ru, and the atom that it replaces from solid Al, which needn't be in equilibrium with this compound.", "search": "One Al atom was replaced in each of 4 of its planes, which belong to 2 unlike sublattices. Energies are compared within each. At each site, PET-MAD relaxed 32 starts up to 1.5 Å off the site, and DFT the lowest one or two that stayed within 2.4 Å of it and left the other atoms on theirs. Any structure in which whole planes of the film had slid was set aside, even if lower, since these values are for the unfaulted film. The guest may be lower between the atoms, on top of the face, or where a neighbour has filled the site, none of which is sought here, and nor is any barrier.", "known_errors": ["Our check against measurements, mostly quoted ones, had only lone atoms in pure metals, with no halogen and only two on a lattice site. It added the interstitials' zero-point energies. For the deepest H's energy against the enthalpy of solution in the bulk, in 14 cases (H), rev-vdW-DF2 was off by a mean 0.11 eV (24% of their mean size), and by 21% in the changes between them, which met our mark. The first figure is 42% in RPBE, 52% in BEEF-vdW and 23% in r²SCAN+rVV10. For the face's state against the deepest, beside the enthalpy of segregation, in 15 cases (C, S, Si and H), rev-vdW-DF2 was off by a mean 0.29 eV (23% of their mean size), and by 56% in the changes between them, which missed our mark. The first figure is 25% in RPBE, 25% in BEEF-vdW and 30% in r²SCAN+rVV10. Those on a lattice site were off by 0.70 eV (50%) and 0.75 eV (79%), against measurements that we had marked beforehand as weak.", "In random samples, the differences between a case's states and tops moved by a mean 0.01 eV (1% of their mean size) and at most 0.10 eV, in 174 cases, with two more k-points each way in rev-vdW-DF2. Lone atoms' formation energies then moved by a mean 0.01 eV (1% of their mean size) and at most 0.14 eV, in 171 cases. The Bader charges' grid wasn't tested.", "Our DFT code, a second code with its own datasets, differed on the energies between states and tops by a mean 0.02 eV (1% of their mean size) and at most 0.14 eV, in 122 cases, and in r²SCAN+rVV10 by a mean 0.02 eV (1% of their mean size) and at most 0.15 eV, in 122 cases. It didn't repeat the formation energies.", "On lattice sites, a larger slab moved those differences in rev-vdW-DF2 by a mean 0.11 eV (13% of their mean size) and at most 0.53 eV, in 18 cases, and the formation energies by a mean 0.09 eV (5% of their mean size) and at most 0.59 eV, in 20 cases.", "Between the atoms, a larger slab moved those differences in rev-vdW-DF2 by a mean 0.08 eV (4% of their mean size) and at most 0.37 eV, in 9 cases, and the formation energies by a mean 0.05 eV (4% of their mean size) and at most 0.20 eV, in 9 cases.", "With three times the starts, on the same potential, 1 of 119 states and 1 of 15 tops were new or over 0.05 eV lower."], "sites": [{"site_under_the_outermost_atoms_Å": 0.0, "sublattice": "A", "the_guest_lies": "in the site", "formation_energy_eV": {"rev-vdW-DF2": 0.77, "RPBE": 0.57, "BEEF-vdW": 0.58, "r²SCAN+rVV10": 0.78, "range": "0.21 eV, 31% of their mean size", "signs": "agree"}, "energy_over_that_at_5.4_Å_eV": {"rev-vdW-DF2": 0.42, "RPBE": 0.3, "BEEF-vdW": 0.27, "r²SCAN+rVV10": 0.45, "range": "0.18 eV, 50% of their mean size", "signs": "agree"}, "in_rev-vdW-DF2": {"move_off_the_site_Å": 0.18, "height_over_the_clean_face's_outermost_atoms_Å": -0.18, "nearest_neighbours_Å": {"Al": [2.47, 2.64, 2.64, 2.67, 2.67], "Ti": [2.65, 2.65]}, "bader_charge_e": -2.12, "largest_move_of_a_film_atom_Å": 0.12, "it_and_its_neighbours_Å": "Ru 0.00 0.00 -0.18; Al 0.00 0.00 -2.66; Al -2.35 -1.18 0.07; Al 2.35 1.18 0.07; Ti -0.19 -2.43 -1.22; Ti 0.19 2.43 -1.22; Al -2.19 1.21 -1.10; Al 2.20 -1.21 -1.10"}}, {"site_under_the_outermost_atoms_Å": 1.1, "sublattice": "B", "the_guest_lies": "in the site", "formation_energy_eV": {"rev-vdW-DF2": 0.05, "RPBE": -0.01, "BEEF-vdW": -0.04, "r²SCAN+rVV10": 0.0, "range": "0.09 eV, of values near zero", "signs": "differ"}, "energy_over_that_at_4.0_Å_eV": {"rev-vdW-DF2": -0.76, "RPBE": -0.73, "BEEF-vdW": -0.78, "r²SCAN+rVV10": -0.82, "range": "0.09 eV, 12% of their mean size", "signs": "agree"}, "in_rev-vdW-DF2": {"move_off_the_site_Å": 0.23, "height_over_the_clean_face's_outermost_atoms_Å": -1.34, "nearest_neighbours_Å": {"Ti": [2.65, 2.73, 2.73], "Al": [2.73, 2.73, 2.74, 2.74, 2.85, 2.85, 2.85, 2.85]}, "bader_charge_e": -1.97, "largest_move_of_a_film_atom_Å": 0.15, "it_and_its_neighbours_Å": "Ru 0.00 0.00 -1.34; Ti 0.00 0.00 -3.99; Ti 2.41 1.28 -1.27; Ti -2.41 -1.27 -1.27; Al 2.09 -1.17 -0.02; Al -0.21 -2.39 -0.02; Al 0.21 2.39 -0.02; Al -2.10 1.17 -0.02; Al -0.20 -2.51 -2.65; Al 2.20 -1.25 -2.65; Al -2.19 1.25 -2.65; Al 0.20 2.52 -2.65"}}, {"site_under_the_outermost_atoms_Å": 4.0, "sublattice": "B", "the_guest_lies": "in the site", "formation_energy_eV": {"rev-vdW-DF2": 0.81, "RPBE": 0.71, "BEEF-vdW": 0.73, "r²SCAN+rVV10": 0.81, "range": "0.10 eV, 13% of their mean size", "signs": "agree"}, "in_rev-vdW-DF2": {"move_off_the_site_Å": 0.03, "height_over_the_clean_face's_outermost_atoms_Å": -3.94, "nearest_neighbours_Å": {"Ti": [2.67, 2.71, 2.72, 2.72], "Al": [2.79, 2.79, 2.79, 2.79, 2.87, 2.87, 2.87, 2.87]}, "bader_charge_e": -1.88, "largest_move_of_a_film_atom_Å": 0.06, "it_and_its_neighbours_Å": "Ru 0.00 0.00 -3.94; Ti 0.00 0.00 -1.26; Ti 0.00 0.00 -6.64; Ti 2.40 1.27 -4.04; Ti -2.40 -1.27 -4.04; Al 0.20 2.48 -2.67; Al 2.16 -1.23 -2.67; Al -2.16 1.23 -2.67; Al -0.20 -2.48 -2.67; Al -0.20 -2.49 -5.34; Al 2.17 -1.23 -5.34; Al -2.17 1.23 -5.34; Al 0.20 2.49 -5.34"}}, {"site_under_the_outermost_atoms_Å": 5.4, "sublattice": "A", "the_guest_lies": "in the site", "formation_energy_eV": {"rev-vdW-DF2": 0.35, "RPBE": 0.27, "BEEF-vdW": 0.3, "r²SCAN+rVV10": 0.33, "range": "0.08 eV, 26% of their mean size", "signs": "agree"}, "in_rev-vdW-DF2": {"move_off_the_site_Å": 0.03, "height_over_the_clean_face's_outermost_atoms_Å": -5.36, "nearest_neighbours_Å": {"Al": [2.67, 2.68, 2.68, 2.72, 2.8, 2.82, 2.82, 2.83], "Ti": [2.75, 2.78, 2.8, 2.83]}, "bader_charge_e": -2.28, "largest_move_of_a_film_atom_Å": 0.1, "it_and_its_neighbours_Å": "Ru 0.00 0.00 -5.36; Al 0.00 -0.03 -2.69; Al 2.38 1.23 -5.34; Al -2.36 -1.28 -5.34; Al 0.02 -0.01 -8.08; Ti -2.13 1.19 -6.63; Ti 0.21 2.44 -4.05; Al 0.25 2.44 -6.72; Ti 2.17 -1.23 -6.64; Al -0.21 -2.46 -6.72; Al -2.16 1.16 -3.96; Al 2.15 -1.21 -3.98; Ti -0.21 -2.50 -4.04"}}], "run_times": ["rev-vdW-DF2 single points on a crystal at several volumes in VASP, 3 runs (1 to 4 atoms): 364 to 546 s each on 16 vCPUs (AMD EPYC).", "RPBE single points on a crystal at several volumes in VASP, 3 runs (1 to 4 atoms): 19 to 60 s each on 16 vCPUs (AMD EPYC).", "BEEF-vdW single points on a crystal at several volumes in VASP, 3 runs (1 to 4 atoms): 347 to 553 s each on 16 vCPUs (AMD EPYC).", "r²SCAN+rVV10 single points on a crystal at several volumes in VASP, 3 runs (1 to 4 atoms): 100 to 242 s each on 16 vCPUs (AMD EPYC).", "a search with the learned potential PET-MAD, 5 runs (54 atoms): 29 to 62 s each on 16 vCPUs (AMD EPYC, Intel Xeon).", "rev-vdW-DF2 relaxation of a slab in VASP, with the learned potential PET-MAD choosing the steps, 7 runs (54 atoms): 535 to 1,359 s each on 16 vCPUs (AMD EPYC, Intel Xeon).", "rev-vdW-DF2 single point on a slab in VASP, with Bader's charges by critic2, 5 runs (54 atoms): 374 to 1,061 s each on 16 vCPUs (AMD EPYC, Intel Xeon).", "RPBE, BEEF-vdW and r²SCAN+rVV10 single points on a slab in VASP, 5 runs (54 atoms): 1,819 to 2,759 s each on 16 vCPUs (AMD EPYC, Intel Xeon).", "rev-vdW-DF2 test for spin in VASP, 5 runs (54 atoms): 953 to 1,403 s each on 16 vCPUs (AMD EPYC, Intel Xeon)."]}